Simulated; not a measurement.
{"step": "Rh(CH2CHCH2)3* → Rh(CH2CHCH2)2* + CH2CHCH2*", "covered_by": "CH2CHCH2*, 4 in the cell, or 2.2 a nm²", "face": "Rh(211)", "about": "Part of a network of reactions for the thermal atomic layer deposition of Rh on itself. The slab was cut from the crystal at rev-vdW-DF2's lattice (a = 3.811 Å), and is 8.4 Å thick, with its lowest 50% of atoms held. It has (111) terraces three atoms wide, between (100) steps. In rev-vdW-DF2's tests of this slab with Cl, CO and an adatom, a finer k-mesh than the energies' moved an energy of adsorption by up to 0.02 eV (1.3%), a wider cell (where the site was the same) by 0.006 eV (0.4%), and more held layers by 0.03 eV (1.7%), where the percentages are of those energies' mean size. The clean slab has no moment in rev-vdW-DF2, but r²SCAN+rVV10 has a magnetic state that is 2 meV an atom lower, which isn't used.", "method": "Plane-wave PAW DFT in our DFT code. rev-vdW-DF2 made the structures and vibrations, from starts that learned potentials proposed, and r²SCAN+rVV10, optB88-vdW and RPBE are single points on those structures. optB88-vdW is close kin to rev-vdW-DF2, so their agreement shows little. RPBE has no dispersion, so it binds large fragments too weakly, to the slab and to each other. A star marks what is adsorbed. Energies are electronic, with no zero-point energy unless they say so. PET-MAD ran with D3 dispersion. The slab is Rh120, with its lowest 60 atoms held, in a cell of 1.78 nm² by 25 Å, with a dipole correction. Its k-mesh is 2×2 shifted for structures and 2×2 shifted for energies, which are extrapolated from a Gaussian smearing of 0.2 eV. Each energy had a search for lower electronic states. rev-vdW-DF2's also tested for a magnet, and the other methods have spin only where it found one. In a bond or a structure the slab's atoms are marked (s) and the layer's (l), and z is from the slab's highest atom under the layer alone. Atoms count as bonded within 1.22 times the sum of their covalent radii plus 0.1 Å, and hollows of different stacking aren't told apart. Wavenumbers are with the slab held still, so by the reduced mass the stretch of a bond to one of its atoms is too low, by up to about half where that atom is much the lighter. The layer is held still too, so the stretch of a heavy atom's bond to one of its light atoms can be several times too low. The layer's copies are spectators, and whatever the equation names is added to them. Every structure has that same count, which stay whole on the slab but are arranged anew, and its energy is taken against the layer alone, as its own search arranged it, which needn't be the lowest way. What is added can squeeze the spectators into the rest of a small cell, which can cost more than on a wide face at this coverage. Only a metal atom that is added, bare or in a complex, may bond to spectators, and not if one of its ligands is their like. Any other bond to one counts as another species, and so as another step. Whether such a layer would form, or last at a process's temperature, isn't tested here. Each reactant and product is at its lowest found, in a cell of its own with the whole layer. But Rh(CH2CHCH2)3* was sought by landing the free molecule, so a lower form may lie behind a barrier. A path may pass through such a form, and the values still count from the given one.", "the_layer_alone_in_rev-vdW-DF2": {"copies_by_their_bonds": {"C to 1 Rh (×3)": 4}}, "search": "The learned potential PET-MAD began 32 scans, tried tops in 64 further arrangements of the spectators, and refined the lowest. DFT tried 4 of its lowest paths, and a lower one may exist. Moves between sites, of the spectators too, are taken to be faster than the step.", "known_errors": ["Against 15 barriers of small molecules on Ru, Rh, Ir and NiAl, derived from measurements (three are those of functionals that match molecular beams, one of them RPBE), the mean absolute error was 0.41 eV (46% of the mean size) in rev-vdW-DF2, 0.50 (55%) in r²SCAN+rVV10, 0.35 (39%) in optB88-vdW and 0.16 (18%) in RPBE. On average rev-vdW-DF2 put the 7 from the gas 0.56 eV (77%) too low, the 5 splittings on the surface 0.29 eV (31%) too low and the 3 recombinations 0.28 eV (22%) too high. In rev-vdW-DF2, 29 differences between them of over 0.2 eV (0.87 on average) were 58% off, and 86% had the right sign. So rev-vdW-DF2 missed our pass mark (0.2 eV and 25%, with differences under 50% off and 85% right in sign). RPBE met it. Trends between faces are barely tested. No measured case had a halogen, a precursor or a large ligand, or was on Mo or a silicide.", "In all 26 whole reactions that were checked against tabulated enthalpies (of metal halides, carbonyls and RuO₄), all four methods put the way from the gaseous precursor to the film too far uphill, by a mean 1.6 to 1.9 eV a molecule (47% to 57% of the mean size). Their spread doesn't show this error, and how it's shared among the steps is unknown.", "That check is of clean faces. Among spectators only two values were checked, water's binding among O on Ru and CO's barrier to burning among O on Rh (with 0.44 of a layer, against the measured 0.5), and the mean absolute error was 0.18 eV (20% of the mean size) in rev-vdW-DF2, 0.33 (37%) in r²SCAN+rVV10, 0.18 (21%) in optB88-vdW and 0.27 (30%) in RPBE. These are too few for a pass.", "A lower arrangement may exist. A fragment that is no step's reactant has seldom had such a start.", "Of 161 random states and tops on covered faces, a search twice as long from another seed found one lower by over 0.1 eV for 29 (18%), by 1.12 eV at most, and only a higher one for 25. It found one for 1 of the 2 that had none.", "In 14 random cases with no spin in the narrower cells, VASP's r²SCAN+rVV10 gave the saddles' heights over their two ends within 0.008 eV of this program's on average (1.0% of their mean size), and 0.04 eV at worst."], "outcome": "On the lowest proposed path DFT found no saddle, and its start relaxed straight to the products. The top is no stationary point: DFT relaxed it with its reacting coordinates held where PET-MAD's path was highest, and with springs on any other bond within the adsorbate that was about to part.", "top_above_the_reactants_eV": {"covered": {"rev-vdW-DF2": 0.03, "r²SCAN+rVV10": 0.03, "optB88-vdW": 0.03, "RPBE": 0.17, "range": "0.14 eV, of values near zero (0.00 eV without RPBE)"}}, "top_above_the_free_molecule_eV": {"covered": {"rev-vdW-DF2": -2.12, "r²SCAN+rVV10": -2.75, "optB88-vdW": -2.0, "RPBE": 1.95, "range": "4.70 eV, 213% of their mean size (0.75 eV without RPBE)", "signs": "differ, but only by RPBE's"}, "clean": {"rev-vdW-DF2": -4.11, "r²SCAN+rVV10": -4.77, "optB88-vdW": -3.97, "RPBE": -1.38}}, "entrance": "PET-MAD pressed the molecule through the layer onto the slab and lifted it off in several ways, and DFT relaxed only the highest point of the lowest one or two, with the height of its centre held and springs that keep its bonds from stretching far, which can raise it. A point whose layer then moved by over 0.8 Å is passed over, so the easiest way in may be lower. It lay 5.2 Å from the slab, and at -0.23 eV against the free molecule in rev-vdW-DF2. So no clear barrier over the gas was seen, but the potential may hide one further in. The layer moved by up to 0.4 Å in that relaxation, so a point further in may lie higher.", "rates": {"about": "By transition-state theory, at kT/h over the highest in free energy of the top and the two sides, with no tunnelling, diffusion or count of equivalent paths. Where two fragments meet, a constant is per site, and is to be multiplied by both coverages. The adsorbate's atoms vibrate harmonically on a rigid slab, with imaginary modes and those under 50 cm⁻¹ raised to that, which understates the entropy of what is loosely bound. They leave out the layer's own vibrations and the entropy of its arrangements. The products apart have no energy here, so no rise to them is counted.", "°C": [200, 300, 400], "forward": {"rev-vdW-DF2_zero_point_change_to_the_top_eV": 0.01, "rev-vdW-DF2_prefactor_over_the_top_at_300_°C_per_s": "5.5e+12", "log10_rate_constant_per_s": {"rev-vdW-DF2": [12.2, 12.3, 12.4], "r²SCAN+rVV10": [12.2, 12.3, 12.4], "optB88-vdW": [12.3, 12.4, 12.4], "RPBE": [10.8, 11.2, 11.4], "range": [1.5, 1.2, 1.0], "range_without_RPBE": [0.1, 0.1, 0.0]}}, "from_the_gas": {"about": "Of an ideal gas that is trapped at every collision, and then either leaves or takes this step, on 15 sites a nm². It assumes a free way to where the path begins, which may be a ready hole in the layer, so the real chance may be orders of magnitude lower.", "collisions_per_site_and_s_at_10_Pa": [5400.0, 4900.0, 4500.0], "log10_chance_per_collision_if_the_way_in_is_free": {"rev-vdW-DF2": [0.0, 0.0, 0.0], "r²SCAN+rVV10": [0.0, 0.0, 0.0], "optB88-vdW": [0.0, 0.0, 0.0], "RPBE": [-26.3, -22.8, -20.3], "range": [26.3, 22.8, 20.3], "range_without_RPBE": [0.0, 0.0, 0.0]}}}, "in_rev-vdW-DF2": {"apart": {"Rh(CH2CHCH2)3*": "Rh to 5 Rh; C to 1 Rh (×4); C to 2 Rh (×2); H to 1 Rh"}, "along_the_path": {"top": {"eV_against_the_top_on_the_structures_mesh": 0.0, "parting_Rh1–C10_Å": 2.31, "bonded": "Rh to 5 Rh; C to 1 Rh (×5); C to 2 Rh; H to 1 Rh"}, "after": {"eV_against_the_top_on_the_structures_mesh": -0.48, "parting_Rh1–C10_Å": 3.35, "bonded": "Rh to 5 Rh; C to 1 Rh (×6)"}}, "at_the_top": {"bonds_to_the_slab_Å": {"Rh1–Rh(s)": [2.68, 2.68, 2.7, 2.77, 2.84], "C2–Rh(s)": [2.18], "C5–Rh(s)": [2.11], "C10–Rh(s)": [2.45], "C13–Rh(s)": [2.14], "C15–Rh(s)": [2.1], "C18–Rh(s)": [2.11, 2.52], "H20–Rh(s)": [1.99]}, "own_bonds_Å": {"C2–C5": 1.48, "Rh1–C7": 2.19, "C5–C7": 1.49, "Rh1–C10": 2.31, "C10–C13": 1.45, "C13–C15": 1.46, "Rh1–C21": 2.25, "C18–C21": 1.47, "Rh1–C23": 2.18, "C21–C23": 1.41}, "bader_charge_e": -0.47, "bader_charges_e": {"Rh1": 0.28, "C2": -0.15, "C5": -0.07, "C7": -0.1, "C10": -0.12, "C13": -0.09, "C15": -0.12, "C18": -0.15, "C21": -0.07, "C23": -0.08}, "work_function_eV": {"the_layer_alone": 4.29, "with_it": 4.09}, "wavenumbers_cm-1": "110i 84 87 101 110 130 139 158 186 203 217 247 313 316 331 359 367 381 412 425 427 482 507 537 592 613 619 643 696 757 807 837 883 887 892 916 917 928 934 943 976 995 1002 1042 1053 1094 1142 1149 1150 1200 1220 1304 1311 1332 1371 1387 1395 1398 1405 1472 2526 2900 2924 2925 2937 2950 2958 2973 2999 3003 3005 3014 3022 3094 3099", "to_the_nearest_spectators_Å": ["H16–H(l) 2.07", "H22–H(l) 2.12", "H3–H(l) 2.26"], "structure_Å": "Rh1 0.00 0.00 0.91; C2 2.19 3.90 1.68; H3 3.00 3.50 2.32; H4 1.81 4.87 2.05; C5 1.11 2.92 1.37; H6 0.10 3.35 1.43; C7 1.21 1.53 1.90; H8 2.25 1.18 1.91; H9 0.83 1.49 2.93; C10 -1.69 0.62 2.36; H11 -1.88 -0.35 2.81; H12 -0.98 1.23 2.93; C13 -2.89 1.35 2.03; H14 -3.85 0.84 2.19; C15 -2.93 2.81 2.01; H16 -3.84 3.25 2.43; H17 -2.01 3.29 2.41; C18 -1.05 -2.75 1.71; H19 -1.76 -2.49 2.52; H20 -0.91 -3.88 1.76; C21 0.25 -2.07 1.76; H22 1.02 -2.54 1.13; C23 0.70 -1.09 2.66; H24 1.77 -0.94 2.76; H25 0.10 -0.82 3.54; Rh(s) -0.29 1.24 -1.45; Rh(s) 0.25 -1.40 -1.46; Rh(s) 2.08 0.31 -0.75; Rh(s) -2.42 0.78 0.03; Rh(s) -1.92 -1.89 0.00; Rh(s) 3.35 4.69 0.02; Rh(s) 1.54 2.95 -0.70; Rh(s) -3.04 3.38 -0.01; Rh(s) -1.39 -4.48 -0.08; H(l) -5.05 4.87 1.95; H(l) 1.71 -4.51 1.48; H(l) 4.38 1.73 2.51"}}, "notes": ["On the clean face, the reactants are still whole on both sides of the saddle, so it only changes how they're bound.", "The two faces' tops are bound in unlike ways, so their difference includes a change of path.", "In RPBE the reactant lies above the free molecule at this structure, so barriers and rates from that state mean little there."], "doubts": ["Some of these results are doubtful; see the notes after them."], "notes_on_the_results": {"doubts": ["In rev-vdW-DF2 2 of 4 starts of Rh(CH2CHCH2)3* on the clean face didn't stay as they were. The lowest of those became Rh(CH2CHCH2)2* + CH2CHCH2*, 0.73 eV below the given state, which may be short-lived.", "On PET-MAD 13 of 112 starts of Rh(CH2CHCH2)3* on the clean face broke up, so it may split as it lands. Its state is only the lowest that stayed whole."]}, "run_times": ["a search for a fragment's layers with the learned potential PET-MAD (216 atoms): 11,763 s on 16 vCPUs (Intel Xeon).", "anneals by molecular dynamics, and relaxations with a learned potential, and not DFT (152 atoms): 54 s on one shared H100.", "relaxations with a learned potential, and not DFT (152 atoms): 4 s on one shared H100.", "rev-vdW-DF2 relaxation of a slab in our DFT code, 4 runs (152 atoms): 346 to 1,106 s each on 16 vCPUs (AMD EPYC).", "rev-vdW-DF2 single point on a slab in our DFT code, with a search for lower electronic states, 4 runs (152 to 177 atoms): 138 to 1,342 s each on 16 vCPUs (Intel Xeon).", "a search for a fragment's poses with the learned potential PET-MAD (145 atoms): 4,305 s on 16 vCPUs (Intel Xeon).", "a search for a step's saddles with the learned potential PET-MAD, 2 runs (145 to 177 atoms): 3,166 to 4,449 s each on 16 vCPUs (AMD EPYC, Intel Xeon).", "a search for a fragment's poses among spectators with the learned potential PET-MAD (177 atoms): 1,930 s on 16 vCPUs (AMD EPYC).", "rev-vdW-DF2 search for a saddle and its ends in our DFT code, with the learned potential PET-MAD choosing the steps (177 atoms): 3,927 s on 16 vCPUs (AMD EPYC).", "r²SCAN+rVV10 single point on a slab in our DFT code, with a search for lower electronic states, 2 runs (152 to 177 atoms): 317 to 408 s each on 16 vCPUs (AMD EPYC, Intel Xeon).", "optB88-vdW single point on a slab in our DFT code, with a search for lower electronic states, 2 runs (152 to 177 atoms): 117 to 208 s each on 16 vCPUs (AMD EPYC, Intel Xeon).", "RPBE single point on a slab in our DFT code, with a search for lower electronic states, 2 runs (152 to 177 atoms): 165 to 322 s each on 16 vCPUs (Intel Xeon).", "rev-vdW-DF2 force constants of an adsorbate by finite differences in our DFT code, 5 runs (177 atoms): 1,759 to 2,685 s each on 16 vCPUs (AMD EPYC, Intel Xeon)."]}